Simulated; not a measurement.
{"formula": "Ta", "space_group": "Im-3m", "property": "sound speeds, the Debye temperature, and rough estimates of the thermal conductivity", "method": {"name": "Christoffel's equation for sound, starting from the crystal as relaxed in r²SCAN+D4", "program": "dft", "run_in": "r²SCAN+D4", "by_quantity": ["Debye temperature, longitudinal speed of sound, transverse speed of sound: r²SCAN+D4, from the elastic constants"], "in_general": "The elastic constants, from strained cells in the ground state's own method, give the speeds and the Debye temperature. Cahill's model gives the conductivity of a glass, and Slack's formula a rough one for the crystal, with no scattering calculated and the anharmonicity guessed from Poisson's ratio. In our test on 51 measured crystals, with r²SCAN's elastic constants, Slack's was typically off by a factor of 2.6, either way. The ground state's own program gives the stresses. Our own scripts fit the elastic constants to them, and apply the published formulas."}, "values": {"longitudinal_sound_speed_of_a_polycrystal_in_km/s": 4.2, "shear_sound_speed_of_a_polycrystal_in_km/s": 2.01, "Debye_mean_of_the_sound_speeds_in_km/s": 2.25, "highest_sound_speed_in_any_direction_in_km/s": 4.3, "lowest_sound_speed_in_any_direction_in_km/s": 1.8, "acoustic_impedance_of_a_polycrystal_in_MRayl": 70.2, "Debye_temperature_from_the_elastic_constants_in_K": 256, "least_lattice_thermal_conductivity_at_300_K_by_Cahill's_model_in_W/(m_K)": 0.62, "lattice_thermal_conductivity_at_300_K_by_Slack's_formula_in_W/(m_K)": null}, "structure": {"cell": {"a": 3.301}, "sites": [["Ta", "2a", 0, 0, 0]], "relaxed_in": "r²SCAN+D4", "starting_structure": "a measured one from the Crystallography Open Database"}, "notes_on_the_results": {"notes": ["Sound, from the elastic constants by the DFT code's r²SCAN+D4: in a polycrystal 4.20 km/s lengthwise and 2.01 in shear, from a bulk modulus of 205 GPa, a shear modulus of 67.2 GPa and a density of 16.71 g/cm³. Its acoustic impedance is 70.2 MRayl.", "The three waves' speeds in km/s are 4.08, 2.15 and 2.15 along a. Over all directions they range from 1.80 to 4.30.", "Debye temperature: 256 K, from a mean speed of 2.25 km/s, which is over the single crystal's directions and weights the slowest waves most.", "Cahill's model gives 0.62 W/(m K) at 300 K for the conductivity that its lattice would have as a glass, which is roughly the least that it could have.", "In r²SCAN+D4 it is a metal, whose electrons carry and scatter heat, so Slack's estimate is left out.", "A scan of these strained cells with the program dftd4 found no sharp step in D4."]}, "run_times": {"this_calculation": ["r²SCAN+D4 relaxation in a fixed cell for the elastic constants, 2 runs (1 atom, 28×28×28 k-mesh, 1 step): 5 to 7 s each on 16 vCPUs (AMD EPYC).", "r²SCAN+D4 relaxation in a fixed cell for the elastic constants (1 atom, 28×28×28 k-mesh, 1 step): 4 s on 4 vCPUs (Intel Xeon).", "dftd4, D4 dispersion coefficients under strain (1 atom): 1 s on 4 vCPUs (AMD EPYC).", "Together these used 3.5 vCPU-minutes."]}}